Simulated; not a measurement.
{"formula": "Y3CoNi3", "space_group": "C2/m", "property": "orbital make-up of the electronic states", "method": {"name": "r²SCAN, with Löwdin's projections of the states", "program": "our DFT code", "known_error": "In our tests on 61 crystals, our DFT code and VASP agreed within 0.05 eV on a centre and 1 point on a share nine times in ten, but another choice of orbitals often changes a share by 10 to 60% of itself, and typically moves a centre by 0.1 eV, or by 0.3 for an early metal's d and 0.7 for a metal's p."}, "notes": ["Our DFT code projects the states on free atoms' orbitals, made orthogonal by Löwdin's method, and our own script averages over energy, so counts and shares are approximate.", "A shell's centre is the mean energy of the middle 80% of its filled states, over all its element's atoms, and its marks are the means around their 10% and 90% points. Its count includes its share of the bonds, so a formally empty shell has one too.", "Energies are from the Fermi level, and states are counted down to −12 eV, or −17 for Y 4d. A shell may have gaps between its marks, so its centre is a mean and needn't be a level. Weight in a distant band can pull a mark far out, and the centre too.", "Densities of states are of both spins, and are converged to about 5%, except beside narrow peaks and in dips. Those at the Fermi level are averaged over about 0.1 eV, so beside a steep edge they take in its tail.", "The rest of the states lies in shells that aren't named, such as most elements' outer s, or in no orbital, as between the atoms. Most metals' empty p shells aren't projected on, so their neighbours' counts and shares take in part of that weight.", "The d shell of Y is wide enough to take in part of the neighbours' states, so its weight in the filled states and at the Fermi level can be too high.", "The remaining notes are on the crystal's structure and ground state.", "r²SCAN puts the magnetic metals Cr, Fe and Co too low in energy beside many of their compounds, so one that has been made can seem unstable, most of all where that element is among its competing phases.", "r²SCAN can give a metal moments that are too large, or that the real one lacks, and can choose the wrong order."], "structure": {"cell": {"a": 10.238, "b": 3.912, "c": 13.973, "beta": 108.22}, "sites": [["Y", "4i", 0.0421, 0, 0.2735], ["Y", "4i", 0.1743, 0, 0.577], ["Y", "4i", 0.3252, 0, 0.9], ["Co", "4i", 0.3912, 0, 0.1276], ["Ni", "4i", 0.0601, 0, 0.9406], ["Ni", "4i", 0.3327, 0, 0.2723], ["Ni", "4i", 0.4665, 0, 0.5752]], "relaxed_in": "r²SCAN", "starting_structure": "a calculated one from the Alexandria database"}, "values": {"filled_shells": {"Y 4d": {"electrons_per_atom": 2.1, "centre_eV": -2.12, "lower_mark_eV": -3.9, "upper_mark_eV": -0.4}, "Co 3d": {"electrons_per_atom": 7.8, "centre_eV": -2.22, "lower_mark_eV": -3.6, "upper_mark_eV": -0.6}, "Ni 3d": {"electrons_per_atom": 8.9, "centre_eV": -1.96, "lower_mark_eV": -3.0, "upper_mark_eV": -0.9}}, "states_at_the_fermi_level_per_eV_per_atom": 0.64, "mean_states_per_eV_per_atom_in_ranges_from_the_fermi_level": {"−1.5 to 0 eV": 1.34, "−0.3 to 0 eV": 0.71, "0 to 0.3 eV": 0.72, "0 to 1.5 eV": 0.93}, "shares_at_the_fermi_level_percent": {"Y 4d": 39, "Ni 3d": 25, "Co 3d": 18, "the rest": 18}, "states_at_the_fermi_level_per_eV_per_atom_of_its_element": {"Y 4d": 0.58, "Co 3d": 0.79, "Ni 3d": 0.37}}, "ground_state": {"method": "r²SCAN", "program": "our DFT code", "energy_above_hull_meV_per_atom": 62, "magnetic_order": "antiferromagnetic"}, "notes_on_the_results": {"notes": ["Within 1.5 eV of the Fermi level the density of states, per eV and atom and averaged over about 0.1 eV, is highest (2.46) at −1.40 eV. Within 1.5 eV of the Fermi level it is lowest (0.63) at +0.05 eV."]}, "run_times": {"this_property": ["Our DFT code, r²SCAN single point with density of states (28 atoms, 108 k-points, 595-point k-mesh for the density of states, spin-polarised): 8.1 min on 16 vCPUs (AMD EPYC)."]}}